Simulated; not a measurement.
{"formula": "YbFe4Sb12", "space_group": "Im-3", "property": "core-level shift in X-ray photoemission", "of": {"line": "Sb 3d", "reference": "antimony, in space group 166"}, "method": {"name": "r²SCAN without spin–orbit coupling, with a core electron lifted to the Fermi level on one atom in a supercell of 34 atoms, and the valence electrons relaxed (ΔSCF). Our own script subtracts the reference crystal's result", "program": "VASP 6.6.1", "known_error": "Our only tests on magnets were ten lines of Fe, Co, Ni, NiO, Co₃Sn₂S₂, CuBi₂O₄ and VN (to which r²SCAN gives moments), of which divalent Cu's lay 1.5 eV below the measured one, and the others from 0.7 below to 0.4 above, while in ionic oxides without moments most lines were about 1 eV too high."}, "notes": ["A positive shift is a higher binding energy than the reference's. The initial-state part is from the level's depth in the ground state, and the screening part is positive where the hole is screened less well than in the reference. Satellites, vibrations and surfaces are left out.", "The level's depth is from the crystal's own cell, and the screening part from two runs of the supercell with the same settings, with the hole and without. There the hole's atom is a species of its own, and the others may have softer PAW files.", "The reference was calculated at its measured structure.", "The remaining notes are on the crystal's structure and ground state.", "r²SCAN binds trivalent Yb too weakly, by about 0.6 eV for each Yb atom beyond its usual error, and divalent YbCl₂ by 0.4, in our tests against measurement. It also puts Yb's filled 4f levels too high, which narrows the gap of a compound of divalent Yb or closes it. r²SCAN puts the magnetic metals Cr, Fe and Co too low in energy beside many of their compounds, so one that has been made can seem unstable, most of all where that element is among its competing phases.", "r²SCAN can give a metal moments that are too large, or that the real one lacks, and can choose the wrong order."], "values": {"binding_energy_from_the_fermi_level_eV": 527.63, "binding_energy_shift_eV": -0.57, "initial_state_part_eV": -0.62, "screening_part_eV": 0.05, "counted_from": "the Fermi level", "reference_counted_from": "the Fermi level"}, "structure": {"cell": {"a": 9.186}, "sites": [["Yb", "2a", 0, 0, 0], ["Fe", "8c", 0.25, 0.25, 0.25], ["Sb", "24g", 0, 0.1596, 0.3354]], "relaxed_in": "r²SCAN", "starting_structure": "a calculated one from the Open Quantum Materials Database"}, "ground_state": {"method": "r²SCAN", "program": "our DFT code", "energy_above_hull_meV_per_atom": 53, "magnetic_order": "antiferromagnetic"}, "notes_on_the_results": {"notes": ["The spins were started in the crystal's antiferromagnetic order. The reference, antimony, is calculated with no moments allowed, so any shift includes what the moments themselves do.", "The f states of Yb are treated as ordinary bands, without spin–orbit coupling or a correction for their correlation. If they lie at the Fermi level, both the hole's screening and the energy, which is counted from there, are less sure than usual. This treatment puts Yb's 4f level so high that some semiconductors with Yb come out as metals. For the hole's screening alone, Yb is taken as divalent, with its 4f electrons held in the core.", "The remaining notes are on the crystal's structure and ground state.", "Spin–orbit coupling takes the ground state's density of states at the Fermi level from 0.33 to 0.48 per eV per atom."]}, "run_times": {"this_property": ["VASP, r²SCAN ground state with its core levels, 2 runs: 48 s (2 atoms, 3,584 k-points) and 1.9 h (34 atoms, 128 k-points, spin-polarised) on 16 vCPUs.", "VASP, r²SCAN ΔSCF core-level binding energy from a ground state and a core-hole run, 2 runs: 2.2 min (32 atoms, 3×3×3 k-mesh) and 19 min (34 atoms, 32 k-points, spin-polarised) on 16 vCPUs (AMD EPYC).", "Together these used 37 vCPU-hours.", "Its runs, timed or not, include those on its reference."]}}